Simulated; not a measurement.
{"formula": "LaHf4N6", "space_group": "Cmcm", "property": "orbital make-up of the electronic states", "method": {"name": "r²SCAN, with Löwdin's projections of the states", "program": "our DFT code", "known_error": "In our tests on 61 crystals, our DFT code and VASP agreed within 0.05 eV on a centre and 1 point on a share nine times in ten, but another choice of orbitals often changes a share by 10 to 60% of itself, and typically moves a centre by 0.1 eV, or by 0.3 for an early metal's d and 0.7 for a metal's p."}, "notes": ["Our DFT code projects the states on free atoms' orbitals, made orthogonal by Löwdin's method, and our own script averages over energy, so counts and shares are approximate.", "A shell's centre is the mean energy of the middle 80% of its filled states, over all its element's atoms, and its marks are the means around their 10% and 90% points. Its count includes its share of the bonds, so a formally empty shell has one too.", "What a shell has below the lowest energy that is counted, as in the 2s bands of N, O and F, is left out, so its count can be short.", "Energies are from the Fermi level, and states are counted down to −12 eV. A shell may have gaps between its marks, so its centre is a mean and needn't be a level. Weight in a distant band can pull a mark far out, and the centre too.", "Densities of states are of both spins, and are converged to about 5%, except beside narrow peaks and in dips. Those at the Fermi level are averaged over about 0.1 eV, so beside a steep edge they take in its tail.", "The rest of the states lies in shells that aren't named, such as most elements' outer s, or in no orbital, as between the atoms. Most metals' empty p shells aren't projected on, so their neighbours' counts and shares take in part of that weight.", "The d shell of La is wide enough to take in part of the neighbours' states, so its weight in the filled states and at the Fermi level can be too high.", "The f shell of La is empty in the free atom, so its count is mixed in from other states, and its weight in the filled states and at the Fermi level depends much on the projection.", "These states are calculated without spin–orbit coupling, which would split Hf 5d."], "values": {"filled_shells": {"La 5d": {"electrons_per_atom": 1.4, "centre_eV": -4.42, "lower_mark_eV": -6.0, "upper_mark_eV": -2.3}, "La 4f": {"electrons_per_atom": 0.2, "centre_eV": -3.57, "lower_mark_eV": -5.2, "upper_mark_eV": -1.6}, "Hf 5d": {"electrons_per_atom": 2.1, "centre_eV": -5.01, "lower_mark_eV": -6.8, "upper_mark_eV": -2.3}, "N 2p": {"electrons_per_atom": 4.1, "centre_eV": -4.62, "lower_mark_eV": -6.5, "upper_mark_eV": -2.9}}, "states_at_the_fermi_level_per_eV_per_atom": 0.1, "mean_states_per_eV_per_atom_in_ranges_from_the_fermi_level": {"−1.5 to 0 eV": 0.055, "−0.3 to 0 eV": 0.083, "0 to 0.3 eV": 0.17, "0 to 1.5 eV": 0.28}, "shares_at_the_fermi_level_percent": {"Hf 5d": 66, "N 2p": 15, "La 5d": 11, "La 4f": 4, "the rest": 3}, "states_at_the_fermi_level_per_eV_per_atom_of_its_element": {"La 5d": 0.12, "La 4f": 0.045, "Hf 5d": 0.18, "N 2p": 0.029}}, "structure": {"cell": {"a": 3.218, "b": 10.665, "c": 16.536}, "sites": [["La", "4c", 0, 0.1507, 0.25], ["Hf", "8f", 0, 0.1047, 0.6349], ["Hf", "8f", 0, 0.3694, 0.5464], ["N", "4a", 0, 0, 0], ["N", "4c", 0, 0.8251, 0.25], ["N", "8f", 0, 0.2699, 0.0813], ["N", "8f", 0, 0.4683, 0.653]], "relaxed_in": "r²SCAN", "starting_structure": "a calculated one from the Alexandria database"}, "ground_state": {"method": "r²SCAN", "program": "our DFT code", "energy_above_hull_meV_per_atom": 0, "magnetic_order": "none"}, "notes_on_the_results": {"notes": ["Within 1.5 eV of the Fermi level the density of states, per eV and atom and averaged over about 0.1 eV, is highest (0.44) at the upper end of that range. Within 1.5 eV of the Fermi level it is lowest (0.032) at the lower end of that range."]}, "run_times": {"this_property": ["Our DFT code, r²SCAN single point with density of states (22 atoms, 432 k-points, 1,764-point k-mesh for the density of states): 3.0 min on 16 vCPUs (Intel Xeon)."]}}